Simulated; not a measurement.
{"formula": "Ac3Cu2MnO9", "space_group": "P-3m1", "property": "Bader charges", "method": {"name": "r²SCAN+U (U = 3 eV on Cu and 1.7 eV on Mn), with Bader's analysis of the density", "program": "our DFT code", "known_error": "In our tests on over 100 crystals, our DFT code's and VASP's mean charges of an element differed by 0.01 e in the median, and by about 0.3 e at most, in perchlorates, where our DFT code's match a calculation with all the electrons."}, "notes": ["Sites are numbered by element in the order of the structure's list, and are given only where an element's atoms differ by 0.05 e or more.", "A Bader charge is not an oxidation state: in a salt it's usually smaller, and in an alloy it also counts how the atoms share the space.", "Our own script averages the atoms' charges, and gives any maximum of the density on a bond between two like atoms of a non-metal or metalloid to those atoms.", "The values leave out spin–orbit coupling.", "The remaining notes are on the crystal's structure and ground state.", "In our tests on ten oxides and oxychlorides of divalent Cu, the gap in r²SCAN with a U missed measured ones by 0.4 eV on average, and was from 1.0 too narrow to 0.4 too wide.", "r²SCAN+U can choose the wrong magnetic order, or give one to a crystal that really has none.", "Where Cu is beyond divalent, the gap and the moments can be false: r²SCAN with a U gave both to LaCuO₃, whose films are paramagnetic metals (Wang et al., arXiv:2504.07369, 2025)."], "caution": "The crystal's structure or ground state is in some doubt; see the notes after the results.", "values": {"mean_charges_e": {"Cu": 1.31, "Mn": 1.96, "Ac": 2.29, "O": -1.27}, "charges_of_unlike_sites_e": {"O1": -1.24, "O2": -1.29}, "mean_basin_volumes_Å3": {"Cu": 7.5, "Mn": 6.5, "Ac": 19.6, "O": 11.3}}, "structure": {"cell": {"a": 5.555, "c": 6.816}, "sites": [["Cu", "2d", "1/3", "2/3", 0.3341], ["Mn", "1a", 0, 0, 0], ["Ac", "1b", 0, 0, 0.5], ["Ac", "2d", "1/3", "2/3", 0.83], ["O", "3f", 0.5, 0, 0.5], ["O", "6i", 0.1617, 0.8383, 0.1607]], "relaxed_in": "r²SCAN+U (U = 3 eV on Cu and 1.7 eV on Mn)", "starting_structure": "a calculated one from the Alexandria database"}, "ground_state": {"method": "r²SCAN+U", "program": "our DFT code", "energy_above_hull_meV_per_atom": 2, "magnetic_order": "antiferromagnetic"}, "notes_on_the_results": {"notes": ["The remaining notes are on the crystal's structure and ground state.", "A non-collinear magnetic order, of which none was calculated, is likely to be lower.", "In its magnetic order, a distortion strains the crystal by up to 1.8% and shifts atoms by up to 0.05 Å, which is averaged out in the structure that is given."]}, "run_times": {"this_property": ["Our DFT code, r²SCAN+U single point with Bader charges (30 atoms, 120 k-points, spin-polarised): 2.5 min on 16 vCPUs (Intel Xeon)."]}}